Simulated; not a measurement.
{"formula": "Nb3SeBr7", "space_group": "P3m1", "property": "orbital make-up of the electronic states", "method": {"name": "r²SCAN+rVV10, with Löwdin's projections of the states", "program": "our DFT code", "known_error": "In our tests on 61 crystals, our DFT code and VASP agreed within 0.05 eV on a centre and 1 point on a share nine times in ten, but another choice of orbitals often changes a share by 10 to 60% of itself, and typically moves a centre by 0.1 eV, or by 0.3 for an early metal's d and 0.7 for a metal's p."}, "notes": ["Our DFT code projects the states on free atoms' orbitals, made orthogonal by Löwdin's method, and our own script averages over energy, so counts and shares are approximate.", "A shell's centre is the mean energy of the middle 80% of its filled states, over all its element's atoms, and its marks are the means around their 10% and 90% points. Its count includes its share of the bonds, so a formally empty shell has one too.", "Energies are from the valence-band top, and states are counted down to −17 eV. A shell may have gaps between its marks, so its centre is a mean and needn't be a level. Weight in a distant band can pull a mark far out, and the centre too.", "The shares of the highest filled and the lowest empty state are means over any states that are degenerate with them. Those within 0.3 eV can differ, since a flatter band nearby can outweigh that state.", "The rest of the states lies in shells that aren't named, such as most elements' outer s, or in no orbital, as between the atoms. Most metals' empty p shells aren't projected on, so their neighbours' counts and shares take in part of that weight.", "These states are calculated without spin–orbit coupling, which would split Br 4p and Se 4p."], "caution": "The crystal's structure or ground state is in some doubt; see the notes after the results.", "values": {"filled_shells": {"Nb 4d": {"electrons_per_atom": 4.0, "centre_eV": -2.47, "lower_mark_eV": null, "upper_mark_eV": -0.1}, "Se 4p": {"electrons_per_atom": 4.2, "centre_eV": -2.75, "lower_mark_eV": -4.7, "upper_mark_eV": -1.2}, "Br 4p": {"electrons_per_atom": 5.2, "centre_eV": -3.56, "lower_mark_eV": -5.2, "upper_mark_eV": -1.9}}, "shares_within_0.3_eV_of_the_valence_band_top_percent": {"Nb 4d": 82, "Br 4p": 11, "Se 4p": 5, "the rest": 2}, "shares_within_0.3_eV_of_the_conduction_band_bottom_percent": {"Nb 4d": 71, "Br 4p": 24, "Se 4p": 1, "the rest": 4}, "shares_of_the_highest_filled_state_percent": {"Nb 4d": 79, "Br 4p": 14, "Se 4p": 4, "the rest": 3}, "shares_of_the_lowest_empty_state_percent": {"Nb 4d": 72, "Br 4p": 24, "Se 4p": 1, "the rest": 4}}, "structure": {"cell": {"a": 7.137, "c": 6.431}, "sites": [["Nb", "3d", 0.1356, 0.8644, 0], ["Se", "1a", 0, 0, 0.2918], ["Br", "1b", "1/3", "2/3", 0.7791], ["Br", "3d", 0.5013, 0.4987, 0.2234], ["Br", "3d", 0.8308, 0.1692, 0.738]], "relaxed_in": "r²SCAN+rVV10", "starting_structure": "a calculated one, made by putting other elements into a structure from the Materials Project or the Crystallography Open Database and relaxing it with the learned potential PET-OMat"}, "ground_state": {"method": "r²SCAN+rVV10", "program": "our DFT code", "energy_above_hull_meV_per_atom": 0, "magnetic_order": "none"}, "notes_on_the_results": {"notes": ["Part of Nb 4d lies far down, among the s bands, which pull its lower mark down to −7.7 eV, so that isn't given as a value.", "The remaining notes are on the crystal's structure and ground state.", "At its size, the gap in r²SCAN+rVV10 is typically 20 to 40% too narrow, by our tests, and can be under half the real one."]}, "run_times": {"this_property": ["Our DFT code, r²SCAN+rVV10 single point with density of states (11 atoms, 5×5×5 k-mesh, 9×9×9 k-mesh for the density of states): 16 s on 16 vCPUs (AMD EPYC)."]}}